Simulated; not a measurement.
{"formula": "CaAu3In2", "space_group": "P6/mmm", "property": "electric field gradients and quadrupole couplings", "method": {"name": "r²SCAN", "program": "dft", "known_error": "These runs use's own PAW data, which differ from the ground state's."}, "notes": ["The gradients are for atoms at rest. Vzz is the tensor's principal value of largest size. A coupling is the size of eQVzz/h, for the isotope's tabulated quadrupole moment Q (Stone, IAEA, INDC(NDS)-0833, 2021).", "Spin–orbit coupling is left out, which can move the gradients at and beside Au and In. In our tests it moved some heavy elements' by next to nothing, and Bi's in Bi₂Se₃ by over half."], "caution": "Some of these results are doubtful; see the notes after them.", "values": {"sites": {"Ca": {"Vzz_1e21_V_per_m2": 0.8, "asymmetry": 0.0, "isotope": "43Ca", "quadrupole_coupling_size_MHz": 0.787, "highest_NQR_line_MHz": 0.169}, "Au": {"Vzz_1e21_V_per_m2": 5.95, "asymmetry": 0.64, "Vzz_axis": "at right angles to c", "isotope": "197Au", "quadrupole_coupling_size_MHz": 78.7, "highest_NQR_line_MHz": 42.0}, "In": {"Vzz_1e21_V_per_m2": -9.55, "asymmetry": 0.0, "isotope": "115In", "quadrupole_coupling_size_MHz": 178, "highest_NQR_line_MHz": 29.7}}}, "structure": {"cell": {"a": 5.876, "c": 4.489}, "sites": [["Ca", "1a", 0, 0, 0], ["Au", "3g", 0.5, 0, 0.5], ["In", "2c", "1/3", "2/3", 0]], "relaxed_in": "r²SCAN", "starting_structure": "a guess, made by putting other elements into a known structure and scaling its cell"}, "ground_state": {"method": "r²SCAN", "program": "dft", "energy_above_hull_meV_per_atom": 154, "magnetic_order": "none"}, "notes_on_the_results": {"notes": ["By Löwdin's projections in the DFT code, Au's d orbitals hold 9.69 electrons, and dxy + dx²−y² − (dxz + dyz)/2 − dz² is −0.07, with z along the axis of Vzz. These counts move charge from anions to cations, so they compare only between sites with like neighbours, and to about 0.03 electron. A positive imbalance makes Vzz more positive, but uneven p orbitals, which aren't counted, often outweigh it.", "The gradient at Au is less sure than the known error says. Those of linear gold(I) were 11 to 38% too small, and those of square-planar gold(III) up to 1.9 mm/s off, most of all where the measured one is near zero.", "At Ca and In, a coarser mesh of k-points may change the gradient by up to a quarter, or by 0.04 × 10²¹ V/m² where it is small."]}, "run_times": {"this_property": ["r²SCAN single point with electric field gradients (6 atoms, 3,528 k-points): 79 s on 4 vCPUs (Intel Xeon).", "r²SCAN single point with electric field gradients on a coarser k-mesh as a check (6 atoms, 1,694 k-points): 20 s on 4 vCPUs (Intel Xeon).", "r²SCAN single point (6 atoms, 891 k-points): 17 s on 4 vCPUs (AMD EPYC).", "Together these used 7.7 vCPU-minutes."]}}